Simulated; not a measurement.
{"material": "Sr₅Ge₃ on InAlP₂(001)", "family": "metallic compounds on III–V and II–VI semiconductors", "design": {"semiconductor": "InAlP2", "face": "(001)", "contact": "Sr5Ge3"}, "name": "Sr₅Ge₃ on InAlP₂(001)", "semiconductor": "InAlP2", "semiconductor_face": "(001)", "contact": "Sr5Ge3", "contact_structure": "relaxed from COD 8101451", "contact_space_group": "I4/mcm", "spin": "none, so any magnetic order is left out", "terminating_element": null, "segregated_element": null, "method": "Periodic cells of alternating semiconductor and contact, each with two interfaces and its own orientation of the contact, which takes the strain. The learned potential PET-MAD chose each cell's endings and arrangement. Our DFT code then relaxed all but the semiconductor's middle in r²SCAN (PAW, 480 eV). A barrier joins r²SCAN's Fermi level to the bulk's HSE06 band edges through the electrostatic potential in that middle, with spin–orbit coupling in the valence edge. It and the interface energy are means of the cell's two interfaces. The interface energy is against the bulk semiconductor and the strained contact, whose strain energy is the learned potential's, at the chemical potentials given, which are in the middle of any range that is left free, and against the pure element for any added atoms. That with no reservoir has each cell at the potentials that favour it least, of those that the two crystals allow with the difference between the two mixed elements held as given. A relaxation has settled once its forces are under 0.12 eV/Å and the next step promises under 0.03 eV, or once they are under 0.35 eV/Å and two steps have gained under 0.03 eV.", "check_against_measurements": {"summary": "This method failed its comparison with measurements on such contacts. Against 47 published barriers of cleanly laid contacts on III–V crystals, nearly all pure metals and two on an antimony-covered face, it was 0.30 eV off (root mean square), and 0.19 eV too low on average. The difference between two contacts on one crystal was 0.22 eV off, which is worse than the 0.17 eV of predicting none, though the difference between two semiconductors under one metal did beat that. These compounds, the ordered alloys and interface energies are unchecked. So these values are this method's, and aren't known to be a real contact's.", "properties": {}}, "notes": ["every interface is clean and at 0 K; the search lets the outer 3 to 4 Å of each crystal mix, which for a reactive metal can take up most or all of the contact, as that may be only 11 Å thick", "the search is short and can miss the lowest arrangement, and the barriers have no image lowering or band bending", "the k-mesh is shifted to leave out the zone's centre, so states at a band's very edge aren't sampled; a negative barrier means that the Fermi level lies in the band, and its size is rough", "VASP supplied the band edges' small steps from the k-mesh to the true extrema, and the spin–orbit shift", "the two mixed elements' chemical potentials differ as the energies of formation of InP and AlP do, or as nearly as the contact allows", "InAlP₂ is an ordered crystal, which stands for the alloy with equal parts"], "caution": "Some of these results are doubtful; see the notes after them.", "electron_barrier_eV": 1.03, "hole_barrier_eV": 1.2, "hse06_band_gap_eV": 2.23, "interface_energy_J_per_m2": -0.91, "interface_energy_with_no_reservoir_J_per_m2": -0.28, "values_are": "means over the cells", "cells_without_a_result": 0, "barrier_standard_error_eV": 0.14, "barrier_standard_error_is": "from the 0.14 eV by which such a contact's cells usually scatter", "chemical_potentials_against_the_elements_eV": {"In": -0.36, "Al": -1.1, "P": -0.36, "Sr": -0.53, "Ge": -0.89}, "cells": [{"contact_face": "(001)", "contact_strains_percent": [-1.6, -1.6], "area_angstrom2": 64.4, "formula": "Al16Ge8In16P39Sr18", "electron_barrier_eV": 1.03, "hole_barrier_eV": 1.2, "interface_energy_J_per_m2": -0.91, "rough_electron_barriers_at_the_semiconductors_upper_and_lower_faces_from_the_field_in_its_middle_eV": [1.12, 0.95], "k_mesh": [4, 4, 1], "largest_force_eV_per_angstrom": 0.05, "relaxation_settled": true, "thickest_mixed_layer_angstrom": 1.9, "contact_atoms": 26, "contact_atoms_over_3.6_angstrom_from_the_semiconductors": 11, "structure_from_the_learned_potential": {"lattice_angstrom": [[8.024, 0.0, 0.0], [0.0, 8.024, 0.0], [-1.23, 1.692, 37.864]], "species": ["Ge", "Ge", "P", "Sr", "Sr", "Sr", "Sr", "P", "P", "P", "P", "In", "In", "In", "In", "P", "P", "P", "P", "Al", "Al", "Al", "Al", "P", "P", "P", "P", "In", "In", "In", "In", "P", "P", "P", "P", "Al", "Al", "Al", "Al", "P", "P", "P", "P", "In", "In", "In", "In", "P", "P", "P", "P", "Al", "Al", "Al", "Al", "P", "P", "P", "P", "In", "In", "In", "In", "P", "P", "P", "P", "Al", "Al", "Al", "Al", "P", "P", "P", "P", "Sr", "Sr", "Sr", "Sr", "P", "P", "Ge", "Ge", "Sr", "Sr", "Sr", "Sr", "Ge", "Ge", "Ge", "Sr", "Sr", "Ge", "Sr", "Sr", "Sr", "Sr"], "cartesian_positions_angstrom": [[7.439, 4.098, -15.374], [3.75, 0.102, -15.267], [1.829, 7.974, -13.87], [7.931, 2.14, -12.766], [7.942, 5.901, -12.756], [4.112, 6.062, -12.726], [4.076, 1.986, -12.689], [2.029, 4.023, -11.601], [2.025, 0.008, -11.574], [6.05, 0.01, -11.465], [5.985, 4.017, -11.387], [2.01, 5.922, -9.875], [2.0, 2.132, -9.866], [6.022, 6.038, -9.799], [6.021, 2.003, -9.796], [3.993, 6.038, -8.292], [3.99, 1.998, -8.293], [0.026, 6.03, -8.296], [0.021, 2.006, -8.289], [4.005, 4.019, -6.999], [3.994, 8.03, -6.983], [0.016, 4.021, -6.991], [0.023, 8.028, -6.987], [6.022, 0.0, -5.713], [6.021, 4.012, -5.713], [2.008, -0.0, -5.679], [2.013, 4.012, -5.692], [6.018, 6.018, -4.14], [6.018, 2.006, -4.14], [2.006, 6.018, -4.14], [2.006, 2.006, -4.14], [0.0, 6.018, -2.588], [0.0, 2.006, -2.588], [4.012, 6.018, -2.588], [4.012, 2.006, -2.588], [0.0, 0.0, -1.294], [8.024, 4.012, -1.294], [4.012, 8.024, -1.294], [4.012, 4.012, -1.294], [6.018, 0.0, 0.0], [6.018, 4.012, 0.0], [2.006, 0.0, 0.0], [2.006, 4.012, 0.0], [6.018, 6.018, 1.552], [6.018, 2.006, 1.552], [2.006, 6.018, 1.552], [2.006, 2.006, 1.552], [0.0, 6.018, 3.104], [0.0, 2.006, 3.104], [4.012, 6.018, 3.104], [4.012, 2.006, 3.104], [0.0, 0.0, 4.398], [8.024, 4.012, 4.398], [4.012, 8.024, 4.398], [4.012, 4.012, 4.398], [6.018, -0.007, 5.678], [6.018, 4.0, 5.679], [2.006, -0.002, 5.71], [2.006, 4.005, 5.702], [6.016, 6.009, 7.223], [6.011, 1.996, 7.231], [1.999, 6.011, 7.267], [2.007, 2.006, 7.276], [4.036, 6.022, 8.793], [7.99, 6.013, 8.803], [7.991, 1.973, 8.807], [4.04, 1.982, 8.816], [3.94, 4.016, 10.047], [0.084, 3.992, 10.047], [4.042, 8.001, 10.139], [7.981, 8.003, 10.138], [2.016, 3.987, 11.376], [1.998, 7.987, 11.489], [6.008, 7.987, 11.564], [6.021, 3.994, 11.616], [3.885, 2.034, 12.829], [0.086, 5.926, 12.811], [0.105, 1.974, 12.879], [3.924, 6.001, 12.914], [5.958, 3.964, 13.969], [1.853, 3.933, 14.662], [6.171, 5.978, 15.308], [2.182, 1.778, 15.563], [0.901, 7.148, 16.636], [7.694, 3.359, 16.632], [4.856, 0.369, 16.709], [3.816, 4.351, 16.745], [7.198, 0.893, 18.968], [1.4, 4.967, 19.08], [3.151, 6.734, 18.975], [2.227, 1.799, 19.009], [6.332, 5.811, 19.064], [5.425, 2.65, 19.008], [4.868, 0.312, 21.263], [3.795, 4.375, 21.191], [7.79, 3.271, 21.355], [0.776, 7.297, 21.424]]}, "structure_relaxed_in_r2scan": {"lattice_angstrom": [[8.024, 0.0, 0.0], [0.0, 8.024, 0.0], [-1.219, 1.693, 37.876]], "species": ["Ge", "Ge", "P", "Sr", "Sr", "Sr", "Sr", "P", "P", "P", "P", "In", "In", "In", "In", "P", "P", "P", "P", "Al", "Al", "Al", "Al", "P", "P", "P", "P", "In", "In", "In", "In", "P", "P", "P", "P", "Al", "Al", "Al", "Al", "P", "P", "P", "P", "In", "In", "In", "In", "P", "P", "P", "P", "Al", "Al", "Al", "Al", "P", "P", "P", "P", "In", "In", "In", "In", "P", "P", "P", "P", "Al", "Al", "Al", "Al", "P", "P", "P", "P", "Sr", "Sr", "Sr", "Sr", "P", "P", "Ge", "Ge", "Sr", "Sr", "Sr", "Sr", "Ge", "Ge", "Ge", "Sr", "Sr", "Ge", "Sr", "Sr", "Sr", "Sr"], "cartesian_positions_angstrom": [[7.464, 4.102, -15.39], [3.717, 0.11, -15.3], [1.802, 7.961, -13.877], [7.939, 2.154, -12.764], [7.945, 5.885, -12.736], [4.1, 6.066, -12.739], [4.068, 1.967, -12.696], [2.034, 4.019, -11.599], [2.016, 0.004, -11.582], [6.047, 0.004, -11.473], [5.968, 4.011, -11.392], [2.023, 5.923, -9.893], [2.008, 2.118, -9.886], [6.016, 6.034, -9.813], [6.018, 1.994, -9.81], [3.993, 6.032, -8.291], [3.989, 1.995, -8.294], [0.032, 6.024, -8.31], [0.026, 2.004, -8.301], [4.006, 4.012, -7.001], [3.993, 8.025, -6.985], [0.014, 4.016, -7.002], [0.022, 8.023, -6.999], [6.022, 0.001, -5.708], [6.022, 4.013, -5.708], [2.004, 0.0, -5.677], [2.009, 4.012, -5.689], [6.018, 6.018, -4.14], [6.018, 2.006, -4.14], [2.006, 6.018, -4.14], [2.006, 2.006, -4.14], [0.0, 6.018, -2.588], [0.0, 2.006, -2.588], [4.012, 6.018, -2.588], [4.012, 2.006, -2.588], [0.0, 0.0, -1.294], [8.024, 4.012, -1.294], [4.012, 8.024, -1.294], [4.012, 4.012, -1.294], [6.018, 0.0, 0.0], [6.018, 4.012, 0.0], [2.006, 0.0, 0.0], [2.006, 4.012, 0.0], [6.018, 6.018, 1.552], [6.018, 2.006, 1.552], [2.006, 6.018, 1.552], [2.006, 2.006, 1.552], [0.0, 6.018, 3.104], [0.0, 2.006, 3.104], [4.012, 6.018, 3.104], [4.012, 2.006, 3.104], [0.0, 0.0, 4.398], [8.024, 4.012, 4.398], [4.012, 8.024, 4.398], [4.012, 4.012, 4.398], [6.018, -0.005, 5.69], [6.018, 4.003, 5.688], [2.006, -0.001, 5.716], [2.005, 4.008, 5.709], [6.02, 6.008, 7.233], [6.014, 1.999, 7.241], [2.001, 6.011, 7.274], [2.01, 2.008, 7.282], [4.036, 6.019, 8.797], [7.996, 6.01, 8.81], [7.999, 1.984, 8.81], [4.038, 1.993, 8.82], [3.943, 4.018, 10.067], [0.094, 3.993, 10.065], [4.04, 8.003, 10.132], [7.985, 8.009, 10.134], [2.019, 3.985, 11.417], [1.997, 7.982, 11.5], [6.01, 8.004, 11.562], [6.017, 3.999, 11.628], [3.895, 2.018, 12.806], [0.055, 5.931, 12.79], [0.097, 1.974, 12.863], [3.952, 6.008, 12.878], [5.924, 3.942, 13.983], [1.806, 3.948, 14.654], [6.154, 5.954, 15.316], [2.167, 1.804, 15.549], [0.92, 7.118, 16.595], [7.64, 3.362, 16.58], [4.884, 0.389, 16.667], [3.816, 4.354, 16.706], [7.192, 0.899, 18.948], [1.408, 4.977, 19.043], [3.165, 6.746, 18.95], [2.238, 1.813, 18.993], [6.341, 5.815, 19.078], [5.434, 2.652, 18.972], [4.894, 0.32, 21.305], [3.786, 4.414, 21.199], [7.779, 3.251, 21.354], [0.81, 7.292, 21.447]]}}], "notes_on_the_results": {"notes": ["in cell 1 the two interfaces together are rich in the semiconductor's anions, as the search could choose among a face's endings and add atoms; a real contact with fewer to draw on could have another barrier", "in its cell the two crystals have mixed, so the interface isn't abrupt: the barrier there is that of the mixed layer found, and not of the contact's own crystal and face, and the interface energy includes the heat of that reaction, as far as this thin cell and short search let it go", "the search could add or remove atoms at the chemical potentials given, as if from a reservoir, and the interface energy includes what that gained; had the two crystals been their only source, with pure elements left over or the alloy's proportions shifted, the same cells would give −0.28 J/m², or less if those elements reacted in turn", "along (001) this ordered alloy is a stack of pure planes, and the search tried only three of each face's four endings, so which parent compound's layer meets the contact, and a surplus of up to a plane, may come from that limit or from only a slight preference"]}, "run_times": ["structure search with the learned potential PET-MAD (97 atoms): 305 s on 16 vCPUs (Intel Xeon).", "r²SCAN relaxation in our DFT code (97 atoms): 54 s on 16 vCPUs (AMD EPYC).", "r²SCAN single point in our DFT code (97 atoms): 197 s on 16 vCPUs (AMD EPYC)."]}